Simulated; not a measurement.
{"formula": "Ba3Mg4Ge4", "space_group": "Immm", "property": "plasma frequency and Fermi velocity", "method": {"name": "r²SCAN", "program": "The DFT code and BoltzTraP2 26.3.1", "known_error": "In our tests on 28 metals, its plasma frequencies missed the measured ones by 13% in the median and were mostly too high, most of all in the magnets Fe and FeSn, at 1.7 and 2.6 times the measured."}, "notes": ["BoltzTraP2 interpolated the bands from 313 irreducible k-points. The sums over the Fermi surface are at 300 K, without spin–orbit coupling. The plasma frequency is Drude's, unscreened. All electrons are taken to have one mean free path λ, which isn't calculated. Correlations that make electrons heavier are left out."], "caution": "Some of these results are doubtful; see the notes after them.", "values": {"plasma_frequency_eV": 0.69, "rms_fermi_velocity_1e5_m_per_s": 2.66, "resistivity_times_mean_free_path_1e-16_ohm_m2": 314, "lowest_plasma_frequency_eV": 0.36, "highest_plasma_frequency_eV": 0.98, "resistivity_times_mean_free_path_along_best_axis_1e-16_ohm_m2": 170, "resistivity_times_mean_free_path_along_worst_axis_1e-16_ohm_m2": 996}, "structure": {"cell": {"a": 4.903, "b": 7.51, "c": 15.842}, "sites": [["Ba", "2a", 0, 0, 0], ["Ba", "4j", 0.5, 0, 0.3802], ["Mg", "8l", 0, 0.2981, 0.3292], ["Ge", "4h", 0, 0.1756, 0.5], ["Ge", "4i", 0, 0, 0.2182]], "relaxed_in": "r²SCAN", "starting_structure": "a calculated one from the Alexandria database"}, "ground_state": {"method": "r²SCAN", "program": "dft", "energy_above_hull_meV_per_atom": 57, "magnetic_order": "none"}, "notes_on_the_results": {"notes": ["The plasma frequency is 0.98 eV along a, 0.56 along b and 0.36 along c, with a root mean square of 0.69. On their own k-mesh, these sums have 0.068 states per eV and atom at the Fermi level.", "The resistivity times λ is 170 × 10⁻¹⁶ Ω m² along a, 378 along b and 996 along c, with a harmonic mean of 314.", "In this method it has few carriers, whose number rests on a slight overlap of the bands, so these figures are only rough.", "The remaining notes are on the crystal's structure and ground state.", "The ground state's bands, in r²SCAN, touch or overlap only slightly, and that functional can close a real gap."]}, "run_times": {"this_property": ["r²SCAN single point with band energies, 5 runs (11 atoms, 160 k-points): from 10 s (bands at 51 k-points) to 24 s (bands at 313 k-points) on 16 vCPUs (AMD EPYC), summing to 88 s.", "BoltzTraP2, band interpolation and Boltzmann transport, 3 runs (11 atoms, 4 bands): from 2 s (51 irreducible k-points) to 3 s (313 irreducible k-points) on 4 vCPUs (Intel Xeon), summing to 7 s.", "Together these used 24 vCPU-minutes."]}}